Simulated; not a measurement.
{"material": "amorphous SiO₂/largely crystalline HfO₂ with an oxide layer of 50% Be and 50% Sn", "family": "dipole layers between amorphous silica and largely crystalline hafnia", "design": {"dopant": "Sn", "codopant": "Be", "share": 50}, "added_cations_1e14_per_cm2": {"Be": 3.63, "Sn": 3.63}, "method": "Learned potentials made this structure. NEP89 quenched the two films, and PET-MAD relaxed them, and then, with every mass set to 25 u, melted the middle of the stack at 5000 K, held it at 3200 K for 4.5 ps, cooled it to 1400 K in 9 ps and then to 100 K, and relaxed it. r²SCAN at 500 eV (PAW, Γ point, dipole correction) then relaxed it for up to 12 steps, towards 0.12 eV/Å. Atoms tagged 0 stayed where the potentials put them, and those tagged 2 moved as one body. The undoped stacks' and crystalline oxides' values were calculated beforehand in the DFT code, with the same PAW files. A threshold shift is the vacuum step of a blank, which is the same stack with a layer of HfO₂, less this stack's.", "check_against_measurements": "This method missed its check: for six elements, differences between mean shifts were 0.32 V off, where 0.25 was allowed and predicting no change gives 0.44. That supports a large change's direction, and not its size. The other quantities are unchecked. No measured shift was compared for Be. No measured shift was compared for Sn.", "limits": "There is no silicon channel, gate metal or fixed charge, and the layer was put at the interface by hand. The potentials have no explicit long-range electrostatics. PET-MAD's energies favour large dipoles more than r²SCAN's do, so it probably exaggerates differences between layers. The slab's free faces can set its gap. The melt's height is fixed by an assumed volume for each oxide, which the added thickness mostly repeats.", "note": "This is one small glass. Its step scatters from glass to glass by 0.6 to 1.2 V, depending on the layer, so only the mean of many is a prediction. A state's shares are as the DFT code divides it among the atoms, and another division would give other shares.", "zero_of_the_shifts": "The blank only adds HfO₂ to HfO₂, which should shift nothing, yet its vacuum step lies 0.26 ± 0.05 V from that of the stack with no layer, for an unknown cause. So the zero of these shifts is unsure by about that much, and those from the blank were mostly more negative than the measured ones.", "threshold_shift_of_all_cells_V": {"mean": -0.002, "standard_error": 0.074, "cells": 120, "mean_from_the_stack_with_no_layer": 0.257}, "r2SCAN": {"vacuum_step_hafnia_less_silica_eV": -1.916, "slab_gap_eV": 0.463, "highest_filled_state_shares": {"O": 0.95, "Si": 0.03, "Hf": 0.0, "Sn": 0.0, "Be": 0.02}, "lowest_empty_state_shares": {"O": 0.52, "Si": 0.02, "Hf": 0.02, "Sn": 0.44, "Be": 0.0}, "threshold_shift_V": 0.236, "largest_force_left_eV_per_angstrom": 0.314, "dopants": {"Be": {"effective_coordination_number": 3.16, "oxygen_bond_angstrom": 1.594, "share_of_its_oxygens_on_Si": 0.27, "share_of_its_oxygens_on_Hf": 0.73}, "Sn": {"effective_coordination_number": 4.93, "oxygen_bond_angstrom": 2.045, "share_of_its_oxygens_on_Si": 0.5, "share_of_its_oxygens_on_Hf": 0.56}}, "Si_O_Si_bridges": 41, "oxygens_on_one_Si": 14, "O_O_bonds": 0}, "structure_from_the_learned_potentials": {"cell_angstrom": [10.5, 10.5, 29.0], "elements": "O O Si O O Si O Si Si O O O Si O O O O O O O O O O Si O O O O O Si Si O Si Si O O O O Si O O O O Si Si O Si Si Si O O Si Si O Si O O O Si O O O Si O Si O O Si O O O Si O O Hf O O O Hf O Hf O O O O O O Hf O O Hf O O O O O Hf O Hf O Hf O Hf O Hf Hf O Hf Hf Hf O Hf O O Hf O O Hf O Hf O Hf O O O O O O O O Hf Hf O Hf O O O O Hf O Hf O O O O Sn O Be Be Be Be O O O O Sn Sn Sn O O O O O O", "tags": "10111001000001111011110001100110010111100010001010000010110100100001101012122121121112211211112112221122221222212121212211221221111211122221121211111111111111111111", "positions_angstrom": [[7.03, 7.634, 11.81], [4.267, 9.809, 8.998], [2.392, 2.006, 11.75], [4.599, 6.448, 15.932], [9.668, 0.426, 13.518], [1.011, 0.326, 6.951], [6.202, 9.382, 7.078], [8.557, 9.913, 12.921], [4.406, 6.244, 7.419], [1.91, 1.123, 5.849], [3.037, 5.492, 7.81], [6.726, 3.792, 5.39], [10.164, 8.204, 6.838], [0.9, 6.103, 10.385], [0.814, 2.155, 14.995], [3.909, 2.282, 12.202], [8.218, 3.401, 11.873], [7.624, 4.59, 7.808], [4.035, 7.391, 12.093], [7.026, 10.215, 13.35], [1.592, 1.027, 12.782], [2.48, 1.152, 10.328], [8.337, 10.475, 8.068], [10.288, 6.881, 9.379], [7.386, 8.302, 9.117], [1.71, 3.852, 9.425], [3.605, 9.01, 15.596], [5.408, 3.419, 7.672], [9.9, 5.67, 8.373], [3.276, 8.818, 11.957], [7.489, 7.482, 13.365], [10.489, 1.35, 7.656], [3.357, 1.663, 6.376], [1.73, 4.719, 10.762], [8.288, 2.269, 6.736], [3.282, 4.147, 16.187], [3.215, 5.193, 11.134], [5.54, 5.288, 12.36], [7.999, 8.269, 10.643], [9.252, 4.658, 5.886], [2.946, 2.609, 7.657], [0.332, 9.541, 6.225], [4.463, 9.885, 11.764], [2.288, 4.052, 7.985], [7.985, 3.82, 6.418], [8.599, 2.178, 9.372], [7.571, 2.601, 10.594], [4.647, 9.438, 7.457], [2.763, 10.23, 9.574], [0.233, 6.815, 6.203], [1.908, 10.267, 8.175], [6.268, 4.406, 8.661], [8.918, 1.454, 7.974], [4.84, 5.424, 6.054], [3.337, 5.582, 15.371], [10.433, 8.205, 8.452], [2.374, 9.002, 10.574], [6.523, 3.765, 10.07], [7.622, 9.087, 7.731], [9.19, 7.197, 10.503], [4.16, 0.255, 6.604], [5.475, 5.844, 8.628], [0.651, 0.833, 14.072], [4.175, 7.852, 7.21], [10.364, 5.351, 6.841], [8.543, 8.26, 6.678], [1.026, 4.237, 6.984], [4.039, 5.818, 12.36], [6.392, 7.793, 14.579], [4.233, 2.712, 5.46], [6.682, 1.327, 10.971], [5.255, 3.833, 6.075], [0.139, 5.957, 17.638], [6.668, 0.761, 23.55], [5.722, 9.536, 19.197], [6.672, 4.261, 23.56], [1.417, 0.759, 23.55], [8.446, 4.72, 16.503], [2.713, 9.502, 23.181], [5.819, 2.9, 17.709], [6.864, 5.987, 19.58], [9.439, 2.509, 21.791], [7.848, 4.176, 19.461], [6.732, 0.587, 16.144], [3.908, 1.598, 16.328], [9.11, 7.761, 23.602], [6.717, 6.008, 21.598], [1.245, 2.498, 19.451], [5.296, 4.368, 19.969], [6.713, 9.511, 21.593], [3.515, 7.918, 17.254], [8.819, 8.401, 13.56], [3.032, 6.037, 18.267], [5.653, 7.683, 19.975], [6.718, 2.517, 21.596], [1.488, 3.425, 11.775], [9.403, 4.07, 18.151], [1.465, 6.005, 21.598], [2.715, 2.505, 23.184], [6.669, 7.762, 23.551], [9.75, 7.861, 17.942], [8.607, 7.25, 16.271], [7.965, 9.508, 23.177], [4.185, 9.504, 21.791], [0.051, 0.759, 22.077], [7.966, 2.507, 23.181], [7.407, 0.131, 18.829], [7.966, 6.008, 23.183], [2.714, 6.003, 23.186], [0.05, 7.758, 22.077], [3.859, 7.755, 23.608], [6.862, 2.226, 19.278], [3.863, 4.253, 23.61], [6.002, 5.702, 17.802], [5.3, 7.755, 22.08], [3.528, 9.156, 18.96], [4.188, 6.005, 21.797], [2.121, 2.272, 16.502], [1.417, 7.755, 23.553], [0.054, 4.258, 22.081], [1.413, 8.623, 17.468], [1.561, 9.596, 19.362], [9.11, 0.755, 23.602], [9.437, 9.509, 21.785], [0.266, 8.137, 19.775], [3.858, 0.75, 23.604], [1.468, 2.515, 21.597], [3.014, 2.952, 18.722], [0.087, 4.04, 19.932], [0.465, 0.726, 20.016], [6.774, 6.059, 15.993], [5.304, 4.257, 22.084], [0.645, 3.22, 17.592], [4.317, 4.37, 18.239], [5.324, 0.881, 19.96], [4.19, 2.508, 21.797], [1.464, 9.506, 21.594], [9.113, 4.256, 23.604], [5.299, 0.755, 22.078], [2.109, 6.476, 16.0], [5.653, 2.151, 15.655], [1.421, 4.258, 23.559], [1.169, 10.18, 15.188], [9.438, 6.008, 21.794], [8.299, 7.161, 19.032], [6.89, 4.175, 13.178], [3.293, 5.423, 13.778], [2.43, 9.342, 14.638], [8.677, 0.488, 17.981], [1.675, 5.986, 17.458], [0.773, 10.072, 16.812], [8.599, 9.659, 11.28], [1.585, 0.701, 17.746], [5.522, 8.752, 17.281], [8.698, 2.091, 18.234], [5.433, 0.932, 12.474], [5.662, 9.583, 15.323], [9.902, 5.818, 15.322], [2.323, 8.928, 13.226], [7.85, 5.929, 13.832], [6.199, 4.324, 15.161], [6.31, 2.369, 13.672], [9.732, 9.915, 17.468], [4.75, 0.542, 14.336]]}, "structure_after_r2SCAN": {"cell_angstrom": [10.5, 10.5, 29.0], "elements": "O O Si O O Si O Si Si O O O Si O O O O O O O O O O Si O O O O O Si Si O Si Si O O O O Si O O O O Si Si O Si Si Si O O Si Si O Si O O O Si O O O Si O Si O O Si O O O Si O O Hf O O O Hf O Hf O O O O O O Hf O O Hf O O O O O Hf O Hf O Hf O Hf O Hf Hf O Hf Hf Hf O Hf O O Hf O O Hf O Hf O Hf O O O O O O O O Hf Hf O Hf O O O O Hf O Hf O O O O Sn O Be Be Be Be O O O O Sn Sn Sn O O O O O O", "tags": "10111001000001111011110001100110010111100010001010000010110100100001101012122121121112211211112112221122221222212121212211221221111211122221121211111111111111111111", "positions_angstrom": [[7.02, 7.626, 11.766], [4.267, 9.809, 8.998], [2.383, 2.059, 11.69], [4.124, 6.559, 15.67], [9.567, 0.516, 13.429], [1.011, 0.326, 6.951], [6.202, 9.382, 7.078], [8.486, 9.955, 12.885], [4.406, 6.244, 7.419], [1.91, 1.123, 5.849], [3.037, 5.492, 7.81], [6.726, 3.792, 5.39], [10.164, 8.204, 6.838], [0.923, 6.127, 10.394], [0.64, 2.314, 14.823], [3.89, 2.334, 12.192], [8.239, 3.436, 11.86], [7.624, 4.59, 7.808], [3.977, 7.405, 11.97], [6.959, 10.204, 13.373], [1.542, 1.074, 12.697], [2.526, 1.198, 10.292], [8.337, 10.475, 8.068], [10.288, 6.881, 9.379], [7.386, 8.302, 9.117], [1.652, 3.84, 9.402], [3.495, 9.166, 15.574], [5.408, 3.419, 7.672], [9.9, 5.67, 8.373], [3.24, 8.845, 11.915], [7.466, 7.52, 13.303], [10.489, 1.35, 7.656], [3.357, 1.663, 6.376], [1.756, 4.742, 10.7], [8.288, 2.269, 6.736], [3.058, 4.204, 15.978], [3.304, 5.151, 10.942], [5.532, 5.399, 12.427], [8.004, 8.272, 10.609], [9.252, 4.658, 5.886], [2.946, 2.609, 7.657], [0.332, 9.541, 6.225], [4.45, 9.893, 11.757], [2.288, 4.052, 7.985], [7.985, 3.82, 6.418], [8.599, 2.178, 9.372], [7.584, 2.617, 10.573], [4.647, 9.438, 7.457], [2.768, 10.26, 9.548], [0.233, 6.815, 6.203], [1.908, 10.267, 8.175], [6.268, 4.406, 8.661], [8.918, 1.454, 7.974], [4.84, 5.424, 6.054], [2.958, 5.575, 15.092], [10.433, 8.205, 8.452], [2.328, 9.063, 10.562], [6.517, 3.775, 10.087], [7.622, 9.087, 7.731], [9.21, 7.213, 10.526], [4.16, 0.255, 6.604], [5.475, 5.844, 8.628], [0.545, 0.96, 13.943], [4.175, 7.852, 7.21], [10.364, 5.351, 6.841], [8.543, 8.26, 6.678], [1.026, 4.237, 6.984], [4.002, 5.84, 12.207], [6.261, 7.803, 14.432], [4.233, 2.712, 5.46], [6.712, 1.344, 10.996], [5.255, 3.833, 6.075], [-0.189, 6.192, 17.501], [6.392, 0.934, 23.363], [5.626, 9.702, 19.126], [6.395, 4.434, 23.373], [1.141, 0.932, 23.364], [8.429, 4.752, 16.168], [2.436, 9.675, 22.994], [5.592, 3.066, 17.564], [6.565, 6.189, 19.409], [9.162, 2.682, 21.604], [7.578, 4.394, 19.222], [6.579, 0.702, 16.141], [3.707, 1.693, 16.198], [8.834, 7.934, 23.416], [6.44, 6.181, 21.411], [1.034, 2.652, 19.301], [5.006, 4.587, 19.755], [6.437, 9.684, 21.406], [3.414, 8.134, 17.237], [8.783, 8.446, 13.553], [2.707, 6.213, 17.882], [5.294, 7.807, 19.775], [6.441, 2.691, 21.409], [1.513, 3.491, 11.763], [9.175, 4.135, 18.014], [1.189, 6.178, 21.411], [2.439, 2.678, 22.997], [6.393, 7.935, 23.365], [9.465, 8.13, 17.934], [8.391, 7.433, 16.146], [7.688, 9.681, 22.99], [3.909, 9.677, 21.604], [-0.225, 0.932, 21.89], [7.689, 2.68, 22.994], [7.28, 0.297, 18.778], [7.689, 6.181, 22.996], [2.438, 6.176, 22.999], [-0.226, 7.931, 21.89], [3.582, 7.928, 23.421], [6.628, 2.385, 19.153], [3.587, 4.426, 23.423], [5.711, 5.904, 17.586], [5.023, 7.928, 21.894], [3.354, 9.403, 18.835], [3.911, 6.179, 21.611], [1.924, 2.358, 16.36], [1.14, 7.928, 23.366], [-0.222, 4.432, 21.894], [1.265, 8.734, 17.308], [1.374, 9.784, 19.232], [8.833, 0.929, 23.415], [9.16, 9.682, 21.598], [0.032, 8.312, 19.618], [3.581, 0.923, 23.417], [1.191, 2.688, 21.41], [2.792, 3.106, 18.537], [-0.177, 4.177, 19.733], [0.216, 0.892, 19.823], [6.407, 6.171, 15.785], [5.028, 4.431, 21.898], [0.451, 3.387, 17.418], [4.082, 4.49, 18.017], [5.109, 1.053, 19.757], [3.914, 2.681, 21.61], [1.187, 9.679, 21.407], [8.837, 4.429, 23.417], [5.023, 0.929, 21.891], [1.338, 6.067, 15.547], [5.467, 2.221, 15.567], [1.144, 4.431, 23.372], [1.086, 10.339, 15.082], [9.161, 6.181, 21.607], [7.901, 7.535, 18.894], [6.874, 4.186, 13.097], [3.065, 5.423, 13.515], [2.38, 9.513, 14.559], [8.462, 0.657, 17.82], [1.334, 6.092, 17.221], [0.644, 10.182, 16.675], [8.54, 9.676, 11.268], [1.391, 0.818, 17.63], [5.451, 8.829, 17.178], [8.461, 2.25, 18.045], [5.384, 0.976, 12.405], [5.606, 9.674, 15.231], [9.684, 6.115, 15.455], [2.312, 8.934, 13.209], [7.968, 5.981, 13.815], [6.013, 4.43, 15.044], [6.284, 2.409, 13.642], [9.546, 10.087, 17.316], [4.671, 0.6, 14.256]]}, "run_times": ["melt and quench of 2 cells with the learned potential PET-MAD, 64 runs (164 atoms): 2,167 to 7,486 s each on 4 vCPUs (AMD EPYC, Intel Xeon).", "r²SCAN relaxation, 128 runs (164 atoms): 135 to 988 s each on 16 vCPUs (AMD EPYC, Intel Xeon).", "HSE06 single point, 4 runs (164 atoms): 730 to 1,393 s each on 16 vCPUs (AMD EPYC, Intel Xeon)."]}